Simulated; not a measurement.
{"formula": "C9H13N4NdO9", "space_group": "P-1", "property": "Bader charges", "method": {"name": "r²SCAN+rVV10, with Bader's analysis of the density", "program": "our DFT code", "known_error": "In our tests on ten compounds of lanthanides with 4f in the core, our DFT code's charge on the lanthanide was 0.03 to 0.08 e higher than VASP's, and no other element's differed by more."}, "notes": ["Sites are numbered by element in the order of the structure's list, and are given only where an element's atoms differ by 0.05 e or more.", "A Bader charge is not an oxidation state: in a salt it's usually smaller, and in an alloy it also counts how the atoms share the space.", "Our own script averages the atoms' charges, and gives any maximum of the density on a bond between two like atoms of a non-metal or metalloid to those atoms.", "The remaining notes are on the crystal's structure and ground state.", "Nd is calculated as trivalent, with its 4f electrons held in the core, so their moment and levels are left out. Its PAW file is pslibrary's, regenerated with an added f projector that was set by agreement with VASP.", "The gap in r²SCAN+rVV10 is usually too narrow, but the 4f levels that are left out, above all Pr's and Tb's, can really lie inside a wide gap, and make the real one narrower still."], "values": {"mean_charges_e": {"Nd": 2.39, "C": 0.49, "O": -1.28, "N": -0.47, "H": 0.51}, "charges_of_unlike_sites_e": {"C1": -0.02, "C2": 1.73, "C3": -0.02, "C4": 0.0, "C5": 1.73, "C6": -0.03, "C7": -0.01, "C8": 0.02, "C9": 1.02, "O1": -1.28, "O2": -1.3, "O3": -1.27, "O4": -1.3, "O5": -1.3, "O6": -1.28, "O7": -1.28, "O8": -1.23, "O9": -1.3, "N1": -0.18, "N2": -0.18, "N3": -0.77, "N4": -0.74, "H1": 0.63, "H2": 0.64, "H3": 0.08, "H4": 0.12, "H5": 0.61, "H6": 0.64, "H7": 0.09, "H8": 0.65, "H9": 0.63, "H10": 0.61, "H11": 0.64, "H12": 0.63, "H13": 0.64}, "mean_basin_volumes_Å3": {"Nd": 16.1, "C": 8.2, "O": 16.0, "N": 12.7, "H": 2.7}}, "structure": {"cell": {"a": 7.811, "b": 9.681, "c": 10.36, "alpha": 117.75, "beta": 106.97, "gamma": 94.97}, "sites": [["Nd", "2i", 0.2159, 0.2064, 0.3091], ["C", "2i", 0.0095, 0.5843, 0.2731], ["C", "2i", 0.0179, 0.1968, 0.9519], ["C", "2i", 0.0516, 0.7011, 0.2365], ["C", "2i", 0.0616, 0.3144, 0.9036], ["C", "2i", 0.1365, 0.5963, 0.4189], ["C", "2i", 0.1484, 0.5448, 0.8265], ["C", "2i", 0.2192, 0.4432, 0.0028], ["C", "2i", 0.265, 0.558, 0.9646], ["C", "2i", 0.4306, 0.6917, 0.0719], ["O", "2i", 0.0767, 0.1197, 0.4517], ["O", "2i", 0.1342, 0.9125, 0.1294], ["O", "2i", 0.1258, 0.8732, 0.8256], ["O", "2i", 0.1365, 0.2145, 0.0743], ["O", "2i", 0.1559, 0.4688, 0.4188], ["O", "2i", 0.2185, 0.7379, 0.5367], ["O", "2i", 0.4504, 0.3894, 0.5815], ["O", "2i", 0.4498, 0.0851, 0.4129], ["O", "2i", 0.4985, 0.2722, 0.2571], ["N", "2i", 0.3309, 0.1453, 0.7233], ["N", "2i", 0.3434, 0.1061, 0.8301], ["N", "2i", 0.4723, 0.2721, 0.7811], ["N", "2i", 0.4912, 0.2058, 0.9604], ["H", "2i", 0.0367, 0.8491, 0.538], ["H", "2i", 0.1491, 0.1194, 0.5471], ["H", "2i", 0.1733, 0.8025, 0.3153], ["H", "2i", 0.1769, 0.6354, 0.7967], ["H", "2i", 0.1565, 0.9092, 0.9362], ["H", "2i", 0.2068, 0.957, 0.8227], ["H", "2i", 0.3061, 0.4529, 0.1109], ["H", "2i", 0.3827, 0.7343, 0.6793], ["H", "2i", 0.4491, 0.5028, 0.6367], ["H", "2i", 0.4412, 0.9711, 0.3552], ["H", "2i", 0.4219, 0.8594, 0.5577], ["H", "2i", 0.4657, 0.3509, 0.6569], ["H", "2i", 0.4972, 0.2383, 0.1505]], "relaxed_in": "r²SCAN+rVV10", "starting_structure": "a measured one from the Crystallography Open Database"}, "ground_state": {"method": "r²SCAN+rVV10", "program": "our DFT code", "energy_above_hull_meV_per_atom": 156, "magnetic_order_without_4f_moments": "none"}, "notes_on_the_results": {"notes": ["The remaining notes are on the crystal's structure and ground state.", "Its volume ends 5% smaller than in the measured structure from which it began. The calculation leaves out thermal and zero-point expansion."]}, "run_times": {"this_property": ["Our DFT code, r²SCAN+rVV10 single point with Bader charges (72 atoms, 80 k-points): 58 s on 16 vCPUs (AMD EPYC)."]}}